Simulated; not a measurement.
{"subject": "A step of wet etching: the Si–Si bond of SiF₂–Si on an edge of a ten-atom cage cut from silicon and capped with H, as on a (100) face, attacked in water by HF₂⁻ with NH₄⁺, with 3 further water molecules", "context": "The cluster is a free molecule that stands for one site of silicon, with no lattice to hold it. The etchant is met in buffered HF. Clusters and etchants are crossed systematically, so this needn't be a workable etch, and one step's rate isn't a film's etch rate.", "cluster_smiles": "F[Si:1]1(F)[SiH]2[SiH2][SiH]3[SiH2][SiH]([SiH2]2)[SiH2][SiH:2]1[SiH2]3", "etchant_smiles": "[F-:3].F.[NH4+]", "numbered_atoms": "1 is the centre, 2 leaves it, and 3 or an atom like it attacks. Protons on N, O, S and halogens are free to move, so the names are of the starting forms.", "total_charge": 0, "method": {"search": "A learned potential (OrbMol-v2), with a correction for the solvent that we fitted to DFT, searched at random for the complexes, intermediates and saddles, with protons passing directly or by way of the other molecules. It kept only paths on which the named etchant breaks the named bond, though a water may bind the centre too, and which leave the cluster's other bonds whole. So an attack by another of the molecules, on another bond or on a capping group may be faster. Most of that search ran on a quicker network that we taught to copy the potential, which then refined the lowest. All structures are closed shells, so no path by way of radicals, or of the solid's own electrons and holes, was searched.", "structures_and_vibrations": "B3LYP-D4 in PySCF, in a C-PCM continuum of water with SMD's radii (but at least 2 Å for metals), then converged the lowest candidates, followed each saddle downhill to both its ends by relaxations in short steps, and gave the vibrations, by differences of its forces. Its basis is def2-SVP on H to F, and def2-TZVP on heavier atoms without the main groups' f functions, with diffuse functions on N, chalcogens and halogens. Every structure, vibration and energy here is from DFT or beyond. ", "energies": "Final energies are single points by PySCF, in the def2-TZVPD basis with density fitting, in SMD's continuum of water at 25 °C, with SMD18's radii for Br and I and at least 2 Å for each metal. Elements past Kr have def2's scalar-relativistic core potentials, and there is no other relativity, no spin–orbit coupling and no counterpoise correction. The second continuum is C-PCM, with 1.2 times the van der Waals radii (1.32 Å for H, and at least 2.4 Å for metals) and no surface tensions. The values in a vacuum are on the same structures. There most ions with two or more negative charges don't bind their last electrons, which only the basis holds in. CCSD(T) is a composite estimate of its basis limit in a vacuum, with ωB97M-V's solvation energy added: Hartree–Fock in quadruple zeta, MP2's correlation extrapolated from triple and quadruple zeta (both by PySCF), and Psi4's DLPNO-CCSD(T) less its local MP2 in triple zeta, with its normal cut-offs, but for a tight one on pairs and looser ones on triples. The bases are jun-cc-pV(n+d)Z for H, B to F and Al to Cl, cc-pwCVnZ for the d block, and aug-cc-pwCVnZ less its highest diffuse shell for the heavier p block, with core potentials from Cu on. The d block's outer cores and the heavier p block's d shells are correlated, and other cores are frozen. On 14 small reactions of ours, the local approximation was 0.014 eV (0.6% of their mean size) from canonical CCSD(T) on average, and at most 0.04 eV (3%), and bound every complex a little too weakly.", "charges_and_bond_orders": "Charges, Wiberg's bond orders (both in intrinsic atomic orbitals) and frontier levels are ωB97M-V's in SMD. Atoms are numbered by their lines in that point's own structure, and angles are in degrees.", "free_energies": "A free energy adds to each method's energy the zero-point and thermal terms of a rigid rotor and harmonic oscillator, with Grimme's free-rotor entropy for soft modes, at 1 mol/L. Each state is the lowest arrangement that was found for it, with no symmetry number or entropy of conformers, so values are for one bond. Changes of conformer and of hydrogen bonds, the moves of protons away from an intermediate's centre or within the reactants' and products' complexes, and a metal's uptake of water are all taken to be fast.", "barriers_and_rates": "The barrier is the largest rise in free energy along the path, from the separate reactants, their complex, or any intermediate that is reached before that rise's top. B3LYP-D4, with estimated thermal terms, judges which minima off the path are so reached. But where such a minimum seemed deep enough to raise the barrier, and its way in lay within about 30 kJ/mol of that top, ωB97M-V at 25 °C settles it for all methods. Every method's barrier is along the path that is lowest by ωB97M-V, which needn't be its own lowest. Rates are Eyring's, with no tunnelling or recrossing. The continuum is that of pure water at 25 °C at every temperature, which is a rough stand-in for a hot or concentrated bath, and its own entropy is counted in the energy. Bringing molecules together costs a gas's entropy here, so a barrier from the separate reactants probably grows too fast with temperature, by roughly 15 kJ/mol in 100 K, and these rates give no reliable activation energy."}, "known_errors": "These calculations missed their check against measurements, in every method. On 31 measured rates of molecules in water, ωB97M-V's barriers are 13 kJ/mol (17%) off on average, which is over a hundredfold in rate. It orders 49 of 53 clearly different pairs of molecules' rates rightly, but its differences are about as far off as the measured ones are large. Against 19 etch rates of Si, Ge and their compounds, each taken as one site's barrier, it's 27 kJ/mol (30%) off, and orders only 16 of 21 clear pairs rightly, so it doesn't predict selectivities. Its 22 activation energies are 30 kJ/mol (51%) too low on average. No molecule tested an oxidation, fluoride's attack on Si, or any bond of Si or Ge but Si–O, and nothing tested HfO₂, ZrO₂, a low-k film or any III–V compound but AlN. For Si–Si and Si–H bonds, ωB97M-V's barriers are 4 kJ/mol (5%) off on average against five etch rates of silicon, in baths with no oxidant. In our own tests, three new searches in place of the one, with an earlier and less thorough way of following them up, moved 102 barriers by 4 kJ/mol (6%) on average, 13 of them by over 10, and by at most 26. Converging and vibrating the structures again in a triple-zeta basis on every atom moved 21 smaller cases' barriers by 1.2 kJ/mol (1.4%) on average, and by at most 4. The forces leave out the grid's response. Adding it, on a finer grid, moved 34 structures' free energies by 0.3 kJ/mol on average (0.4% of a typical barrier), and by at most 3.", "separate_reactants": {"about": "The zero of every level is the cluster alone at 1 mol/L, and the etchant together with its waters at 1 mol/L, each in the continuum. That leaves out the coming together of HF₂⁻ and NH₄⁺ from a dilute bath, whose free energy is +11 kJ/mol by ωB97M-V at 1 mol/L, from three waters round each.", "cluster": {"centre": "Si2", "centre's_charge": 1.21, "centre's_neighbours": [{"atoms": "Si2–Si11", "group": "SiH(Si)(Si), which leaves", "length_ang": 2.346, "bond_order": 0.93, "charge": -0.04}, {"atoms": "Si2–F1", "group": "F", "length_ang": 1.63, "bond_order": 0.63, "charge": -0.58, "hydrogen_bonds_accepted": 0, "angle_from_the_leaving_atom": 110}, {"atoms": "Si2–F3", "group": "F", "length_ang": 1.63, "bond_order": 0.63, "charge": -0.58, "hydrogen_bonds_accepted": 0, "angle_from_the_leaving_atom": 110}, {"atoms": "Si2–Si4", "group": "SiH(Si)(Si)", "length_ang": 2.348, "bond_order": 0.93, "charge": -0.04, "angle_from_the_leaving_atom": 115}], "highest_filled_eV": -9.272, "lowest_empty_eV": 0.209}, "etchant_with_its_waters": {"molecules": "HF₂⁻ + NH₄⁺ + 3 H₂O", "highest_filled_eV": -11.541}}, "mechanism": "associative: the centre takes a new group, and the bond breaks afterwards", "lowest_path_found": [{"point": "the reactants' complex", "molecules": "Si₁₀H₁₄F₂ + HF + F⁻ + NH₄⁺ + 3 H₂O", "free_energy_at_25_C_kJ_per_mol": {"ωB97M-V": 23.1, "PBE0-D3(BJ)": 31.4, "r²SCAN-D4": 21.5, "LC-ωPBE-D3(BJ)": 24.9, "ωB97M-V in C-PCM": 32.6}, "energy_without_thermal_terms_by_ωB97M-V_kJ_per_mol": -43.1, "centre": "Si2", "centre's_charge": 1.2, "centre's_neighbours": [{"atoms": "Si2–Si11", "group": "SiH(Si)(Si), which leaves", "length_ang": 2.347, "bond_order": 0.93, "charge": -0.02}, {"atoms": "Si2–F1", "group": "F", "length_ang": 1.63, "bond_order": 0.63, "charge": -0.57, "hydrogen_bonds_accepted": 0, "angle_from_the_leaving_atom": 116}, {"atoms": "Si2–F3", "group": "F", "length_ang": 1.655, "bond_order": 0.57, "charge": -0.6, "hydrogen_bonds_accepted": 0, "angle_from_the_leaving_atom": 103}, {"atoms": "Si2–Si4", "group": "SiH(Si)(Si)", "length_ang": 2.347, "bond_order": 0.93, "charge": -0.02, "angle_from_the_leaving_atom": 115}]}, {"point": "saddle 1", "what": "Between the two ends of its descents, Si2–F13 forms.", "unstable_mode_per_cm": "106i", "that_mode_mostly_changes": ["Si2–F13"], "free_energy_at_25_C_kJ_per_mol": {"ωB97M-V": 24.4, "PBE0-D3(BJ)": 35.7, "r²SCAN-D4": 28.2, "LC-ωPBE-D3(BJ)": 28.3, "ωB97M-V in C-PCM": 35.4}, "energy_without_thermal_terms_by_ωB97M-V_kJ_per_mol": -42.9, "centre": "Si2", "centre's_charge": 1.19, "centre's_neighbours": [{"atoms": "Si2–Si11", "group": "SiH(Si)(Si), which leaves", "length_ang": 2.343, "bond_order": 0.93, "charge": -0.02}, {"atoms": "Si2–F1", "group": "F", "length_ang": 1.634, "bond_order": 0.62, "charge": -0.58, "hydrogen_bonds_accepted": 0, "angle_from_the_leaving_atom": 118}, {"atoms": "Si2–F3", "group": "F", "length_ang": 1.669, "bond_order": 0.55, "charge": -0.61, "hydrogen_bonds_accepted": 0, "angle_from_the_leaving_atom": 100}, {"atoms": "Si2–Si4", "group": "SiH(Si)(Si)", "length_ang": 2.343, "bond_order": 0.93, "charge": -0.01, "angle_from_the_leaving_atom": 116}, {"atoms": "Si2–F13", "group": "F", "length_ang": 2.364, "bond_order": 0.15, "charge": -0.64, "hydrogen_bonds_accepted": 3, "angle_from_the_leaving_atom": 84}]}, {"point": "intermediate 1", "what": "an adduct", "molecules": "Si₁₀H₁₄F₃⁻ + HF + NH₄⁺ + 3 H₂O", "free_energy_at_25_C_kJ_per_mol": {"ωB97M-V": 3.8, "PBE0-D3(BJ)": 11.1, "r²SCAN-D4": 7.2, "LC-ωPBE-D3(BJ)": 7.0, "ωB97M-V in C-PCM": 11.6}, "energy_without_thermal_terms_by_ωB97M-V_kJ_per_mol": -61.3, "centre": "Si2", "centre's_charge": 1.24, "centre's_neighbours": [{"atoms": "Si2–Si11", "group": "SiH(Si)(Si), which leaves", "length_ang": 2.354, "bond_order": 0.91, "charge": -0.01}, {"atoms": "Si2–F1", "group": "F", "length_ang": 1.779, "bond_order": 0.43, "charge": -0.62, "hydrogen_bonds_accepted": 1, "angle_from_the_leaving_atom": 91}, {"atoms": "Si2–F3", "group": "F", "length_ang": 1.768, "bond_order": 0.44, "charge": -0.62, "hydrogen_bonds_accepted": 1, "angle_from_the_leaving_atom": 91}, {"atoms": "Si2–Si4", "group": "SiH(Si)(Si)", "length_ang": 2.354, "bond_order": 0.9, "charge": -0.04, "angle_from_the_leaving_atom": 116}, {"atoms": "Si2–F14", "group": "F", "length_ang": 1.674, "bond_order": 0.57, "charge": -0.57, "hydrogen_bonds_accepted": 1, "angle_from_the_leaving_atom": 124}]}, {"point": "held point 1", "what": "No lower saddle was found for this part, in which Si2–Si11 breaks. In its place this is the structure relaxed with Si2–Si11 held apart, from which DFT falls to the bonded side when it's let go.", "force_left_on_that_bond_eV_per_ang": 0.07, "free_energy_at_25_C_kJ_per_mol": {"ωB97M-V": 43.5, "PBE0-D3(BJ)": 59.3, "r²SCAN-D4": 50.4, "LC-ωPBE-D3(BJ)": 75.7, "ωB97M-V in C-PCM": 52.7}, "energy_without_thermal_terms_by_ωB97M-V_kJ_per_mol": -17.9, "centre": "Si2", "centre's_charge": 1.66, "centre's_neighbours": [{"atoms": "Si2–Si11", "group": "SiH(Si)(Si), which leaves", "length_ang": 3.818, "bond_order": 0.07, "charge": -0.44}, {"atoms": "Si2–F1", "group": "F", "length_ang": 1.606, "bond_order": 0.65, "charge": -0.57, "hydrogen_bonds_accepted": 0, "angle_from_the_leaving_atom": 76}, {"atoms": "Si2–F3", "group": "F", "length_ang": 1.604, "bond_order": 0.64, "charge": -0.57, "hydrogen_bonds_accepted": 0, "angle_from_the_leaving_atom": 71}, {"atoms": "Si2–Si4", "group": "SiH(Si)(Si)", "length_ang": 2.319, "bond_order": 0.93, "charge": -0.05, "angle_from_the_leaving_atom": 79}, {"atoms": "Si2–F13", "group": "F", "length_ang": 1.618, "bond_order": 0.63, "charge": -0.58, "hydrogen_bonds_accepted": 0, "angle_from_the_leaving_atom": 172}]}, {"point": "intermediate 2", "what": "an intermediate with the bond broken and a new group on the centre", "molecules": "Si₁₀H₁₄F₃⁻ + HF + NH₄⁺ + 3 H₂O", "free_energy_at_25_C_kJ_per_mol": {"ωB97M-V": 33.6, "PBE0-D3(BJ)": 45.3, "r²SCAN-D4": 36.8, "LC-ωPBE-D3(BJ)": 61.1, "ωB97M-V in C-PCM": 43.1}, "energy_without_thermal_terms_by_ωB97M-V_kJ_per_mol": -24.3, "centre": "Si2", "centre's_charge": 1.69, "centre's_neighbours": [{"atoms": "Si2–Si11", "group": "SiH(Si)(Si), which leaves", "length_ang": 6.442, "bond_order": 0, "charge": -0.41}, {"atoms": "Si2–F1", "group": "F", "length_ang": 1.607, "bond_order": 0.65, "charge": -0.57, "hydrogen_bonds_accepted": 0, "angle_from_the_leaving_atom": 108}, {"atoms": "Si2–F3", "group": "F", "length_ang": 1.607, "bond_order": 0.65, "charge": -0.57, "hydrogen_bonds_accepted": 0, "angle_from_the_leaving_atom": 118}, {"atoms": "Si2–Si4", "group": "SiH(Si)(Si)", "length_ang": 2.324, "bond_order": 0.92, "charge": -0.06, "angle_from_the_leaving_atom": 10}, {"atoms": "Si2–F13", "group": "F", "length_ang": 1.613, "bond_order": 0.63, "charge": -0.58, "hydrogen_bonds_accepted": 0, "angle_from_the_leaving_atom": 117}], "imaginary_modes_counted_as_real_per_cm": ["27i"]}, {"point": "saddle 2", "what": "Between the two ends of its descents, Si2–O17 forms and H41 moves from O17 to Si11.", "unstable_mode_per_cm": "715i", "that_mode_mostly_changes": ["O17–H41", "Si11–H41"], "free_energy_at_25_C_kJ_per_mol": {"ωB97M-V": 47.6, "PBE0-D3(BJ)": 57.2, "r²SCAN-D4": 38.6, "LC-ωPBE-D3(BJ)": 69.1, "ωB97M-V in C-PCM": 54.1}, "energy_without_thermal_terms_by_ωB97M-V_kJ_per_mol": -4.8, "centre": "Si2", "centre's_charge": 1.7, "centre's_neighbours": [{"atoms": "Si2–Si11", "group": "SiH(Si)(Si), which leaves", "length_ang": 5.868, "bond_order": 0, "charge": -0.27}, {"atoms": "Si2–F1", "group": "F", "length_ang": 1.609, "bond_order": 0.64, "charge": -0.57, "hydrogen_bonds_accepted": 0, "angle_from_the_leaving_atom": 88}, {"atoms": "Si2–F3", "group": "F", "length_ang": 1.611, "bond_order": 0.64, "charge": -0.58, "hydrogen_bonds_accepted": 0, "angle_from_the_leaving_atom": 162}, {"atoms": "Si2–Si4", "group": "SiH(Si)(Si)", "length_ang": 2.324, "bond_order": 0.93, "charge": -0.06, "angle_from_the_leaving_atom": 50}, {"atoms": "Si2–F13", "group": "F", "length_ang": 1.607, "bond_order": 0.64, "charge": -0.57, "hydrogen_bonds_accepted": 0, "angle_from_the_leaving_atom": 87}], "other_changing_bonds": [{"atoms": "Si11–H41", "length_ang": 1.922, "bond_order": 0.45}, {"atoms": "O17–H41", "length_ang": 1.174, "bond_order": 0.46}]}, {"point": "the products' complex", "molecules": "Si₁₀H₁₅F₄⁻ + NH₄⁺ + 3 H₂O", "free_energy_at_25_C_kJ_per_mol": {"ωB97M-V": -121.8, "PBE0-D3(BJ)": -92.7, "r²SCAN-D4": -110.4, "LC-ωPBE-D3(BJ)": -103.1, "ωB97M-V in C-PCM": -111.6}, "energy_without_thermal_terms_by_ωB97M-V_kJ_per_mol": -179.3, "centre": "Si2", "centre's_charge": 1.72, "centre's_neighbours": [{"atoms": "Si2–Si11", "group": "SiH₂(Si)(Si), which leaves", "length_ang": 6.708, "bond_order": 0, "charge": 0.21}, {"atoms": "Si2–F1", "group": "F", "length_ang": 1.639, "bond_order": 0.6, "charge": -0.6, "hydrogen_bonds_accepted": 0}, {"atoms": "Si2–F3", "group": "F", "length_ang": 1.642, "bond_order": 0.6, "charge": -0.6, "hydrogen_bonds_accepted": 0}, {"atoms": "Si2–Si4", "group": "SiH(Si)(Si)", "length_ang": 2.346, "bond_order": 0.86, "charge": -0.08}, {"atoms": "Si2–F13", "group": "F", "length_ang": 1.698, "bond_order": 0.51, "charge": -0.64, "hydrogen_bonds_accepted": 0}, {"atoms": "Si2–F14", "group": "F", "length_ang": 1.771, "bond_order": 0.43, "charge": -0.6, "hydrogen_bonds_accepted": 2}], "imaginary_modes_counted_as_real_per_cm": ["8i"]}], "barrier": {"at_25_C_kJ_per_mol": {"ωB97M-V": 47.6, "PBE0-D3(BJ)": 59.3, "r²SCAN-D4": 50.4, "LC-ωPBE-D3(BJ)": 75.7, "ωB97M-V in C-PCM": 54.1}, "range_over_the_methods_kJ_per_mol": 28.1, "that_range_as_percent_of_ωB97M-V's_barrier": 59, "by_ωB97M-V_it_runs": "from the separate reactants to saddle 2", "its_parts_by_ωB97M-V_kJ_per_mol": {"energy_in_a_vacuum": 7.1, "the_continuum": -11.9, "zero_point_energy": -2.1, "thermal_enthalpy": 0.6, "minus_T_times_entropy": 53.9}}, "rates": [{"celsius": 25, "barrier_by_ωB97M-V_kJ_per_mol": 47.6, "log10_of_the_rate_per_second_with_1_mol_per_L_of_etchant_with_its_parts_together": {"ωB97M-V": 4.5, "PBE0-D3(BJ)": 2.4, "r²SCAN-D4": 4.0, "LC-ωPBE-D3(BJ)": -0.5, "ωB97M-V in C-PCM": 3.3}}, {"celsius": 80, "barrier_by_ωB97M-V_kJ_per_mol": 58.5, "log10_of_the_rate_per_second_with_1_mol_per_L_of_etchant_with_its_parts_together": {"ωB97M-V": 4.2, "PBE0-D3(BJ)": 2.5, "r²SCAN-D4": 3.8, "LC-ωPBE-D3(BJ)": 0.1, "ωB97M-V in C-PCM": 3.2}}], "another_path": {"mechanism": "associative: the centre takes a new group, and the bond breaks afterwards", "points": ["the reactants' complex", "saddle 1", "intermediate 1", {"point": "saddle 3", "what": "Between the two ends of its descents, Si2–F13 forms and H43 moves from F13 to O18.", "unstable_mode_per_cm": "115i", "that_mode_mostly_changes": ["Si2–F13"], "free_energy_at_25_C_kJ_per_mol": {"ωB97M-V": 32.6, "PBE0-D3(BJ)": 45.8, "r²SCAN-D4": 31.6, "LC-ωPBE-D3(BJ)": 42.4, "ωB97M-V in C-PCM": 49.2}, "energy_without_thermal_terms_by_ωB97M-V_kJ_per_mol": -34.4, "centre": "Si2", "centre's_charge": 1.34, "centre's_neighbours": [{"atoms": "Si2–Si11", "group": "SiH(Si)(Si), which leaves", "length_ang": 2.407, "bond_order": 0.83, "charge": -0.06}, {"atoms": "Si2–F1", "group": "F", "length_ang": 1.749, "bond_order": 0.46, "charge": -0.61, "hydrogen_bonds_accepted": 1, "angle_from_the_leaving_atom": 90}, {"atoms": "Si2–F3", "group": "F", "length_ang": 1.729, "bond_order": 0.48, "charge": -0.64, "hydrogen_bonds_accepted": 0, "angle_from_the_leaving_atom": 89}, {"atoms": "Si2–Si4", "group": "SiH(Si)(Si)", "length_ang": 2.387, "bond_order": 0.83, "charge": -0.07, "angle_from_the_leaving_atom": 103}, {"atoms": "Si2–F13", "group": "F", "length_ang": 2.345, "bond_order": 0.16, "charge": -0.61, "hydrogen_bonds_accepted": 2, "angle_from_the_leaving_atom": 81}, {"atoms": "Si2–F14", "group": "F", "length_ang": 1.683, "bond_order": 0.54, "charge": -0.62, "hydrogen_bonds_accepted": 0, "angle_from_the_leaving_atom": 159}], "other_changing_bonds": [{"atoms": "F13–H43", "length_ang": 1.351, "bond_order": 0.24}, {"atoms": "O18–H43", "length_ang": 1.063, "bond_order": 0.58}]}, {"point": "intermediate 3", "what": "an adduct", "molecules": "Si₁₀H₁₄F₄²⁻ + NH₄⁺ + H₃O⁺ + 2 H₂O", "free_energy_at_25_C_kJ_per_mol": {"ωB97M-V": 15.1, "PBE0-D3(BJ)": 30.0, "r²SCAN-D4": 14.4, "LC-ωPBE-D3(BJ)": 30.0, "ωB97M-V in C-PCM": 35.4}, "energy_without_thermal_terms_by_ωB97M-V_kJ_per_mol": -56.0, "centre": "Si2", "centre's_charge": 1.43, "centre's_neighbours": [{"atoms": "Si2–Si11", "group": "SiH(Si)(Si), which leaves", "length_ang": 2.457, "bond_order": 0.75, "charge": -0.12}, {"atoms": "Si2–F1", "group": "F", "length_ang": 1.757, "bond_order": 0.45, "charge": -0.61, "hydrogen_bonds_accepted": 1, "angle_from_the_leaving_atom": 91}, {"atoms": "Si2–F3", "group": "F", "length_ang": 1.771, "bond_order": 0.43, "charge": -0.62, "hydrogen_bonds_accepted": 1, "angle_from_the_leaving_atom": 90}, {"atoms": "Si2–Si4", "group": "SiH(Si)(Si)", "length_ang": 2.437, "bond_order": 0.77, "charge": -0.09, "angle_from_the_leaving_atom": 97}, {"atoms": "Si2–F13", "group": "F", "length_ang": 1.793, "bond_order": 0.41, "charge": -0.59, "hydrogen_bonds_accepted": 1, "angle_from_the_leaving_atom": 87}, {"atoms": "Si2–F14", "group": "F", "length_ang": 1.711, "bond_order": 0.49, "charge": -0.64, "hydrogen_bonds_accepted": 0, "angle_from_the_leaving_atom": 174}]}, {"point": "held point 2", "what": "No lower saddle was found for this part, in which Si2–Si11 breaks. In its place this is the structure relaxed with Si2–Si11 held apart, from which DFT falls to the bonded side when it's let go.", "force_left_on_that_bond_eV_per_ang": 0.03, "free_energy_at_25_C_kJ_per_mol": {"ωB97M-V": 31.7, "PBE0-D3(BJ)": 50.6, "r²SCAN-D4": 38.3, "LC-ωPBE-D3(BJ)": 64.4, "ωB97M-V in C-PCM": 53.8}, "energy_without_thermal_terms_by_ωB97M-V_kJ_per_mol": -34.6, "centre": "Si2", "centre's_charge": 1.68, "centre's_neighbours": [{"atoms": "Si2–Si11", "group": "SiH(Si)(Si), which leaves", "length_ang": 3.819, "bond_order": 0.05, "charge": -0.4}, {"atoms": "Si2–F1", "group": "F", "length_ang": 1.725, "bond_order": 0.48, "charge": -0.61, "hydrogen_bonds_accepted": 1, "angle_from_the_leaving_atom": 91}, {"atoms": "Si2–F3", "group": "F", "length_ang": 1.732, "bond_order": 0.47, "charge": -0.61, "hydrogen_bonds_accepted": 1, "angle_from_the_leaving_atom": 86}, {"atoms": "Si2–Si4", "group": "SiH(Si)(Si)", "length_ang": 2.35, "bond_order": 0.88, "charge": -0.06, "angle_from_the_leaving_atom": 73}, {"atoms": "Si2–F13", "group": "F", "length_ang": 1.668, "bond_order": 0.56, "charge": -0.57, "hydrogen_bonds_accepted": 1, "angle_from_the_leaving_atom": 68}, {"atoms": "Si2–F14", "group": "F", "length_ang": 1.643, "bond_order": 0.59, "charge": -0.6, "hydrogen_bonds_accepted": 0, "angle_from_the_leaving_atom": 174}], "other_imaginary_modes_counted_as_real_per_cm": ["24i"]}, {"point": "intermediate 4", "what": "an intermediate with the bond broken and a new group on the centre", "molecules": "Si₁₀H₁₄F₄²⁻ + NH₄⁺ + H₃O⁺ + 2 H₂O", "free_energy_at_25_C_kJ_per_mol": {"ωB97M-V": 21.1, "PBE0-D3(BJ)": 33.2, "r²SCAN-D4": 19.4, "LC-ωPBE-D3(BJ)": 46.1, "ωB97M-V in C-PCM": 36.5}, "energy_without_thermal_terms_by_ωB97M-V_kJ_per_mol": -46.7, "centre": "Si2", "centre's_charge": 1.71, "centre's_neighbours": [{"atoms": "Si2–Si11", "group": "SiH(Si)(Si), which leaves", "length_ang": 6.136, "bond_order": 0, "charge": -0.41}, {"atoms": "Si2–F1", "group": "F", "length_ang": 1.758, "bond_order": 0.44, "charge": -0.61, "hydrogen_bonds_accepted": 1, "angle_from_the_leaving_atom": 43}, {"atoms": "Si2–F3", "group": "F", "length_ang": 1.639, "bond_order": 0.6, "charge": -0.6, "hydrogen_bonds_accepted": 0, "angle_from_the_leaving_atom": 127}, {"atoms": "Si2–Si4", "group": "SiH(Si)(Si)", "length_ang": 2.342, "bond_order": 0.87, "charge": -0.07, "angle_from_the_leaving_atom": 52}, {"atoms": "Si2–F13", "group": "F", "length_ang": 1.659, "bond_order": 0.57, "charge": -0.58, "hydrogen_bonds_accepted": 1, "angle_from_the_leaving_atom": 91}, {"atoms": "Si2–F14", "group": "F", "length_ang": 1.697, "bond_order": 0.52, "charge": -0.64, "hydrogen_bonds_accepted": 0, "angle_from_the_leaving_atom": 139}]}, {"point": "saddle 4", "what": "Between the two ends of its descents, Si2–F14 breaks, H35 moves from O17 to F14 and H41 moves from O16 to O17.", "unstable_mode_per_cm": "80i", "that_mode_mostly_changes": ["Si2–F14", "F14–H35"], "free_energy_at_25_C_kJ_per_mol": {"ωB97M-V": 42.0, "PBE0-D3(BJ)": 54.9, "r²SCAN-D4": 40.5, "LC-ωPBE-D3(BJ)": 71.4, "ωB97M-V in C-PCM": 53.0}, "energy_without_thermal_terms_by_ωB97M-V_kJ_per_mol": -17.4, "centre": "Si2", "centre's_charge": 1.68, "centre's_neighbours": [{"atoms": "Si2–Si11", "group": "SiH(Si)(Si), which leaves", "length_ang": 6.518, "bond_order": 0, "charge": -0.41}, {"atoms": "Si2–F1", "group": "F", "length_ang": 1.613, "bond_order": 0.64, "charge": -0.58, "hydrogen_bonds_accepted": 0, "angle_from_the_leaving_atom": 121}, {"atoms": "Si2–F3", "group": "F", "length_ang": 1.612, "bond_order": 0.64, "charge": -0.58, "hydrogen_bonds_accepted": 0, "angle_from_the_leaving_atom": 115}, {"atoms": "Si2–Si4", "group": "SiH(Si)(Si)", "length_ang": 2.329, "bond_order": 0.92, "charge": -0.05, "angle_from_the_leaving_atom": 10}, {"atoms": "Si2–F13", "group": "F", "length_ang": 1.638, "bond_order": 0.59, "charge": -0.61, "hydrogen_bonds_accepted": 0, "angle_from_the_leaving_atom": 111}, {"atoms": "Si2–F14", "group": "F", "length_ang": 2.38, "bond_order": 0.15, "charge": -0.62, "hydrogen_bonds_accepted": 2, "angle_from_the_leaving_atom": 74}], "other_changing_bonds": [{"atoms": "F14–H35", "length_ang": 1.29, "bond_order": 0.28}, {"atoms": "O16–H41", "length_ang": 1.478, "bond_order": 0.22}, {"atoms": "O17–H35", "length_ang": 1.091, "bond_order": 0.54}, {"atoms": "O17–H41", "length_ang": 1.045, "bond_order": 0.61}]}, "intermediate 2", "saddle 2", "the products' complex"], "barrier_at_25_C_kJ_per_mol": {"ωB97M-V": 47.6, "PBE0-D3(BJ)": 57.2, "r²SCAN-D4": 40.5, "LC-ωPBE-D3(BJ)": 71.4, "ωB97M-V in C-PCM": 54.1}}, "net_reaction": {"about": "That bond's reaction with the neutral reagent, between separate molecules in the continuum with no explicit water, each at 1 mol/L but for water, which is pure. Against eight measured equilibria, ωB97M-V's net reactions are 28 kJ/mol (109%) too favourable for the four in which HF replaces a borate's OH, and 6 (47%) off on average for the rest. Against the NBS tables (Wagman et al., J. Phys. Chem. Ref. Data 11, Suppl. 2, 1982), ωB97M-V in SMD hydrates a lone HF 14 kJ/mol (43%) too weakly, and a water 4 kJ/mol (16%) too strongly, which by itself makes the side with HF too high.", "smiles": "F + F[Si]1(F)[SiH]2[SiH2][SiH]3[SiH2][SiH]([SiH2]2)[SiH2][SiH]1[SiH2]3 >> F[Si](F)(F)[SiH]1[SiH2][SiH]2[SiH2][SiH2][SiH2][SiH]([SiH2]2)[SiH2]1", "free_energy_at_25_C_kJ_per_mol": {"ωB97M-V": -110.4, "PBE0-D3(BJ)": -89.3, "r²SCAN-D4": -107.3, "LC-ωPBE-D3(BJ)": -92.9, "CCSD(T)": -105.7, "ωB97M-V in C-PCM": -110.5}, "energy_without_thermal_terms_by_ωB97M-V_kJ_per_mol": -141.5}, "other_saddles_or_held_points": {"about": "These are the structures' own B3LYP-D4 energies, with no thermal terms, above the reactants' complex. None is on the paths above.", "list": [{"between": ["the products' complex", "intermediate 1"], "is_a_saddle": true, "energy_kJ_per_mol": 82.8, "changing_bonds_ang": ["Si–H 1.88", "F–H 1.42", "O–H 1.04", "O–H 1.22"]}]}, "starts_in_the_search": 8742, "series": ["A bond on an edge of a ten-atom cage cut from silicon and capped with H, as on a (100) face, in which what changes is the centre's groups", "Si–Si bonds of a centre with F in cages cut from silicon, in which what changes is the site", "SiF₂–Si on an edge of a ten-atom cage cut from silicon and capped with H, as on a (100) face with each etchant"], "run_times": ["search by a learned potential (OrbMol-v2) plus a model of solvation (43 atoms): 1,103 s on 32 vCPUs (AMD EPYC).", "convergence of saddles, with the descents to their ends, by B3LYP-D4 in C-PCM water, in PySCF, 9 runs (43 atoms): 1,894 to 6,934 s each on 32 vCPUs (AMD EPYC, Intel Xeon).", "relaxation of the lowest candidates by B3LYP-D4 in C-PCM water, in PySCF, 6 runs (43 atoms): 1,408 to 2,525 s each on 32 vCPUs (AMD EPYC, Intel Xeon).", "vibrations by B3LYP-D4 in C-PCM water, in PySCF, 38 runs (26 to 43 atoms): 917 to 3,251 s each on 32 vCPUs (AMD EPYC, Intel Xeon).", "def2-TZVPD single points in PySCF, in four functionals in SMD water, and in ωB97M-V also in C-PCM and a vacuum, 16 runs (43 atoms): 1,244 to 3,366 s each on 16 vCPUs (AMD EPYC, Intel Xeon).", "search by a learned potential (OrbMol-v2) plus a model of solvation, 3 runs (17 to 28 atoms): 50 to 483 s each on 16 vCPUs (AMD EPYC, Intel Xeon).", "relaxation of the lowest candidates by B3LYP-D4 in C-PCM water, in PySCF, 2 runs (26 to 28 atoms): 85 to 755 s each on 16 vCPUs (AMD EPYC).", "relaxation of the lowest candidates by B3LYP-D4 in C-PCM water, in PySCF, 2 runs (2 to 17 atoms): 12 to 150 s each on 4 vCPUs (AMD EPYC).", "vibrations by B3LYP-D4 in C-PCM water, in PySCF (17 atoms): 161 s on 16 vCPUs (AMD EPYC).", "search by a learned potential (OrbMol-v2) plus a model of solvation (2 atoms): 11 s on 4 vCPUs (AMD EPYC).", "vibrations by B3LYP-D4 in C-PCM water, in PySCF (2 atoms): 7 s on 4 vCPUs (AMD EPYC).", "def2-TZVPD single points in PySCF, in four functionals in SMD water, and in ωB97M-V also in C-PCM and a vacuum, 2 runs (26 to 28 atoms): 649 to 840 s each on 8 vCPUs (AMD EPYC, Intel Xeon).", "def2-TZVPD single points in PySCF, in four functionals in SMD water, and in ωB97M-V also in C-PCM and a vacuum, 2 runs (2 to 17 atoms): 11 to 171 s each on 4 vCPUs (AMD EPYC)."]}